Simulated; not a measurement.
{"formula": "Cr3NiP2", "space_group": "Pmc2_1", "property": "Bader charges", "method": {"name": "r²SCAN, with Bader's analysis of the density", "program": "our DFT code", "known_error": "In our tests on over 100 crystals, our DFT code's and VASP's mean charges of an element differed by 0.01 e in the median, and by about 0.3 e at most, in perchlorates, where our DFT code's match a calculation with all the electrons."}, "notes": ["Sites are numbered by element in the order of the structure's list, and are given only where an element's atoms differ by 0.05 e or more.", "A Bader charge is not an oxidation state: in a salt it's usually smaller, and in an alloy it also counts how the atoms share the space.", "Our own script averages the atoms' charges, and gives any maximum of the density on a bond between two like atoms of a non-metal or metalloid to those atoms.", "Electrons between the atoms, as in an electride, count as an atom's unless the density has a maximum there.", "The remaining notes are on the crystal's structure and ground state.", "r²SCAN puts the magnetic metals Cr, Fe and Co too low in energy beside many of their compounds, so one that has been made can seem unstable, most of all where that element is among its competing phases.", "r²SCAN can give a metal moments that are too large, or that the real one lacks, and can choose the wrong order.", "r²SCAN's large moments on Cr made several metals' volumes over 5% too large in our tests."], "caution": "The crystal's structure or ground state is in some doubt; see the notes after the results.", "structure": {"cell": {"a": 3.569, "b": 6.893, "c": 5.988}, "sites": [["Cr", "2a", 0, 0.0841, 0], ["Cr", "2a", 0, 0.3046, 0.3943], ["Cr", "2b", 0.5, 0.4225, 0.0663], ["Ni", "2b", 0.5, 0.1827, 0.6792], ["P", "2a", 0, 0.3798, 0.7699], ["P", "2b", 0.5, 0.1186, 0.2937]], "relaxed_in": "r²SCAN", "starting_structure": "a guess, made by putting other elements into another crystal's structure, and relaxing or resizing it with learned potentials"}, "values": {"mean_charges_e": {"Cr": 0.85, "Ni": -0.12, "P": -1.21}, "charges_of_unlike_sites_e": {"Cr1": 0.94, "Cr2": 0.7, "Cr3": 0.89, "P1": -1.23, "P2": -1.18}, "mean_basin_volumes_Å3": {"Cr": 10.2, "Ni": 11.1, "P": 15.9}}, "ground_state": {"method": "r²SCAN", "program": "our DFT code", "energy_above_hull_meV_per_atom": 34, "magnetic_order": "ferrimagnetic", "kind_of_order_is_decided_in_this_method": false}, "notes_on_the_results": {"notes": ["The remaining notes are on the crystal's structure and ground state.", "The magnetic order is undecided, since the lowest states are too close to rank with confidence.", "A non-collinear magnetic order, of which none was calculated, is likely to be lower.", "In its magnetic order, a distortion shifts atoms by up to 0.03 Å, which is averaged out in the structure that is given."]}, "run_times": {"this_property": ["Our DFT code, r²SCAN single point with Bader charges (12 atoms, 648 k-points, spin-polarised): 1.8 min on 16 vCPUs (AMD EPYC)."]}}